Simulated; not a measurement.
{"formula": "SrSeO4", "space_group": "P2_1/c", "property": "relaxed structure and ground state", "method": {"name": "B3LYP", "program": "dft", "in_general": "The crystal is relaxed with density functional theory in a plane-wave PAW code, using B3LYP, a hybrid functional that was fitted to molecules, with a fifth of exact exchange, with spin. DFT starts from a learned potential's guess (PET-MAD or PET-OMat) where that lies near the starting structure, and from the starting structure too where the guess goes far. A few collinear magnetic orders are tried wherever a moment survives, and the relaxation keeps the starting symmetry unless such an order lowers it. All this is at 0 K, for perfectly ordered crystals, without zero-point energy, spin–orbit coupling, a Hubbard U or long-range dispersion forces. Here r²SCAN relaxes each crystal first and searches its magnetic orders. B3LYP then relaxes it again on a coarser k-mesh, and its energy is corrected to the usual mesh by the change that r²SCAN shows between the two. In HSE06, where we tested it, that leaves an error of about 2 meV per atom in an insulator, and up to 20 in a metal. Where both functionals give a crystal no moments and a gap of over 0.15 eV, and r²SCAN shows that the coarser mesh displaces its structure, that is corrected in the same way."}, "values": {"volume_Å3_per_atom": 15.22, "density_g_per_cm3": 4.19, "formation_energy_eV_per_atom": -1.768, "band_gap_eV": 6.03, "least_direct_gap_eV": 6.03, "magnetic_order": "none"}, "structure": {"cell": {"a": 7, "b": 7.451, "c": 8.752, "beta": 126.84}, "sites": [["Sr", "4e", 0.1865, 0.1532, 0.281], ["Se", "4e", 0.306, 0.6619, 0.1941], ["O", "4e", 0.1194, 0.6655, 0.6137], ["O", "4e", 0.1862, 0.505, 0.2448], ["O", "4e", 0.3324, 0.6034, 0.0257], ["O", "4e", 0.4192, 0.2116, 0.1241]], "relaxed_in": "B3LYP", "starting_structure": "a measured one from the Crystallography Open Database", "before_relaxation": {"space_group": "P2_1/c", "cell": {"a": 6.874, "b": 7.34, "c": 8.656, "beta": 127.08}, "sites": [["Sr", "4e", 0.1779, 0.1577, 0.2792], ["Se", "4e", 0.3078, 0.6651, 0.1936], ["O", "4e", 0.1158, 0.6625, 0.6154], ["O", "4e", 0.1932, 0.5052, 0.2484], ["O", "4e", 0.3257, 0.6094, 0.0192], ["O", "4e", 0.412, 0.2167, 0.1248]]}}, "measured": ["Measured at an unlisted temperature: a = 6.874 Å, b = 7.340 Å, c = 8.656 Å and β = 127.08° (Effenberger and Pertlik, Zeitschrift für Kristallographie, 1986; COD 9014342). The relaxed volume is 4.8% larger. In the measured cell, the relaxed fractional coordinates put every atom within 0.07 Å of its measured place."], "notes_on_the_results": {"notes": ["Relaxed SrSeO₄: space group P2_1/c, 24 atoms in the primitive cell, 15.22 Å³ per atom, 4.19 g/cm³", "Neighbours: Sr has 9 O (8 at 2.58 to 2.77 and 1 at 3.10 Å) [1 more O at 3.46 Å]. Se has 4 O (1 at 1.64, 2 at 1.65 and 1 at 1.66 Å) [SeO₄ tetrahedron, angles 103 to 114°]. O1 has 1 Se at 1.66 Å and 3 Sr (1 at 2.68, 1 at 2.77 and 1 at 3.10 Å). O2 has 1 Se at 1.65 Å and 2 Sr at 2.64 and 2.71 Å. O3 has 1 Se at 1.65 Å and 2 Sr at 2.58 and 2.74 Å. O4 has 1 Se at 1.64 Å and 2 Sr at 2.61 and 2.72 Å. The shortest Sr–Se distance is 3.43 Å.", "Formation energy: −1.768 eV per atom, from fcc Sr (space group Fm-3m), trigonal Se (space group P3_121) and O₂ molecules.", "Magnetism: no moments.", "r²SCAN had relaxed the crystal to 14.57 Å³ per atom.", "Band gap (B3LYP): 6.03 eV, direct, at Γ. The valence bands are as high at a point near k = (0.2, 0, −0.16), to within 0.01 eV. On this structure r²SCAN's gap is 4.54 eV, and direct. Here k is in the reciprocal axes of the conventional cell."]}, "run_times": {"this_calculation": ["The learned potential PET-MAD, first guess at the structure, which DFT may not use (24 atoms): 9 s on 4 vCPUs (Intel Xeon).", "r²SCAN single point, 3 runs (24 atoms): from 7 s (120 k-points) to 11 s (36 k-points, spin-polarised) on 16 vCPUs (AMD EPYC), summing to 27 s.", "r²SCAN single point (24 atoms, 12 k-points): 8 s on 4 vCPUs (AMD EPYC).", "r²SCAN relaxation (24 atoms, 36 k-points, 4 steps): 7 s on 16 vCPUs (AMD EPYC).", "B3LYP relaxation (24 atoms, 12 k-points, 5 steps): 30 s on 16 vCPUs (AMD EPYC).", "r²SCAN single point with band energies, 2 runs (24 atoms, 30 k-points): 5 s (bands at 17 k-points) and 50 s (bands at 86 k-points) on 16 vCPUs.", "B3LYP single point with band energies, 2 runs (24 atoms, 20 k-points, bands at 1 k-point): 23 to 33 s each on 16 vCPUs (AMD EPYC).", "Together these used 48 vCPU-minutes."]}}